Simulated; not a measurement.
{"formula": "PdCuAgAu", "space_group": "P4mm", "property": "electric field gradients and quadrupole couplings", "method": {"name": "r²SCAN", "program": "our DFT code", "known_error": "These runs use's own PAW data, which differ from the ground state's."}, "notes": ["The gradients are for atoms at rest. Vzz is the tensor's principal value of largest size. A coupling is the size of eQVzz/h, for the isotope's tabulated quadrupole moment Q (Stone, IAEA, INDC(NDS)-0833, 2021).", "Spin–orbit coupling is left out, which can move the gradients at and beside Au. In our tests it moved some heavy elements' by next to nothing, and Bi's in Bi₂Se₃ by over half."], "caution": "Some of these results are doubtful; see the notes after them.", "values": {"sites": {"Pd": {"Vzz_1e21_V_per_m2": 2.33, "asymmetry": 0.0, "isotope": "105Pd", "quadrupole_coupling_size_MHz": 37.2, "highest_NQR_line_MHz": 11.2}, "Cu": {"Vzz_1e21_V_per_m2": -0.32, "asymmetry": 0.0, "isotope": "63Cu", "quadrupole_coupling_size_MHz": 1.7, "highest_NQR_line_MHz": 0.848}, "Ag": {"Vzz_1e21_V_per_m2": -1.69, "asymmetry": 0.0}, "Au": {"Vzz_1e21_V_per_m2": 3.44, "asymmetry": 0.0, "Vzz_axis": "along c", "isotope": "197Au", "quadrupole_coupling_size_MHz": 45.5, "highest_NQR_line_MHz": 22.7}}}, "structure": {"cell": {"a": 2.896, "c": 7.281}, "sites": [["Pd", "1a", 0, 0, 0], ["Cu", "1b", 0.5, 0.5, 0.2154], ["Ag", "1b", 0.5, 0.5, 0.7335], ["Au", "1a", 0, 0, 0.4486]], "relaxed_in": "r²SCAN", "starting_structure": "a calculated one from the Alexandria database"}, "ground_state": {"method": "r²SCAN", "program": "our DFT code", "energy_above_hull_meV_per_atom": 31, "magnetic_order": "none"}, "notes_on_the_results": {"notes": ["By Löwdin's projections in our DFT code, Au's d orbitals hold 9.77 electrons, and dxy + dx²−y² − (dxz + dyz)/2 − dz² is −0.01, with z along the axis of Vzz. These counts move charge from anions to cations, so they compare only between sites with like neighbours, and to about 0.03 electron. A positive imbalance makes Vzz more positive, but uneven p orbitals, which aren't counted, often outweigh it.", "The gradient at Pd is what is left of large parts that cancel. In our repeats of gradients over 0.3 × 10²¹ V/m² that passed our other checks, our DFT code's and VASP's sizes differed by over a quarter at 3 of 36 sites of Pd.", "The gradient at Au is less sure than the known error says. Those of linear gold(I) were 11 to 38% too small, and those of square-planar gold(III) up to 1.9 mm/s off, most of all where the measured one is near zero.", "At Pd, Cu and Ag, a coarser mesh of k-points may change the gradient by up to a quarter, or by 0.04 × 10²¹ V/m² where it is small."]}, "run_times": {"this_property": ["Our DFT code, r²SCAN single point with electric field gradients (4 atoms, 15,884 k-points): 3.0 min on 4 vCPUs (Intel Xeon).", "Our DFT code, r²SCAN single point with electric field gradients on a coarser k-mesh as a check (4 atoms, 6,272 k-points): 57 s on 4 vCPUs (Intel Xeon).", "Our DFT code, r²SCAN single point (4 atoms, 3,468 k-points): 41 s on 4 vCPUs (AMD EPYC).", "Together these used 19 vCPU-minutes."]}}